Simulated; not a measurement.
{"formula": "Ti2AlC", "space_group": "P6_3/mmc", "property": "the optical frequencies, with the atoms that move in each", "method": {"name": "lattice dynamics at Γ, starting from the crystal as relaxed in PBE", "program": "our DFT code", "run_in": "PBE", "as_run": ["Our DFT code calculated the vibrations at Γ by perturbation theory in PBE, for the relaxed crystal."], "in_general": "The harmonic frequencies at the zone centre of the primitive cell are calculated in the ground state's own method and magnetic order, for a metal or an insulator. They leave out the longitudinal shift, anharmonicity and the rest of the zone, so they can't show that a crystal is stable. Against 15 or more crystals' measurements, r²SCAN's and HSE06's highest frequency was typically 2 or 3% off, more if soft. Our DFT code gives the force constants, or VASP the forces on displaced atoms, from which our own scripts take them. The scripts impose the crystal's symmetry and the acoustic sum rule, and find the modes."}, "notes": ["Our DFT code calculated the vibrations at Γ by perturbation theory in PBE, for the relaxed crystal."], "values": {"lowest_optical_vibration_at_Γ_in_cm⁻¹": 95, "highest_vibration_at_Γ_without_the_longitudinal_shift_in_cm⁻¹": 642}, "structure": {"cell": {"a": 3.066, "c": 13.746}, "sites": [["Ti", "4f", "1/3", "2/3", 0.5832], ["Al", "2c", "1/3", "2/3", 0.25], ["C", "2a", 0, 0, 0]], "relaxed_in": "PBE", "starting_structure": "a calculated one from the Materials Project"}, "notes_on_the_results": {"notes": ["Optical vibrations at Γ in cm⁻¹, each with the element that has the largest share of its kinetic energy: 95 (×2, 89% Ti), 146 (×2, 95% Al), 146 (90% Ti), 173 (×2, 80% Al), 250 (80% Al), 265 (×2, 95% Ti), 266 (×2, 100% Ti), 310 (80% Al), 359 (100% Ti), 390 (80% Ti), 590 (90% C), 596 (90% C), 641 (×2, 89% C), 642 (×2, 89% C).", "Each element's frequency in cm⁻¹, if one of its atoms moved in every primitive cell, all in step, with the other atoms held, as a root mean square over sites and directions: Ti 267, Al 205 and C 593. That leaves out the forces between an atom and its own copies, the nearest 3.1 Å away, so an atom that moved alone could be far faster. The root mean square of all the frequencies at Γ, with the three acoustic ones as zero, is 366 cm⁻¹."]}, "run_times": {"this_calculation": ["Our DFT code, PBE DFPT Γ-point phonons with their ground state (8 atoms, 1,024 k-points): 40 s on 16 vCPUs (AMD EPYC)."]}}